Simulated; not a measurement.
{"formula": "In2S3", "space_group": "R-3c", "property": "point defect", "of": {"defect": "Mg on In's site"}, "method": {"name": "DD-RSH-CAM supercell at one k-point, with the atoms held where r²SCAN left them after a search in PBEsol, and corrected for its size", "program": "VASP 6.6.1, with our DFT code for the band gap and the permittivities, and pydefect 0.10.1 for the correction", "known_error": "Four deep acceptors' levels were 0.4 to 1.2 eV deeper than measured."}, "notes": ["Charges from +3 to −1 were calculated, in a supercell of 50 atoms whose images lie 9.6 Å apart. There, at one mean-value k-point, away from Γ, VASP relaxed 18 defect structures with PBEsol, and then, with r²SCAN, the best at each charge that the defect held. A relaxation stops, often at its first step in the second functional, once it is predicted to gain under 4 meV more in the first or 8 meV in the second, and that gain is counted. One that runs out of steps may have up to 50 meV left. The size correction (after Kumagai and Oba) uses a static permittivity of 17 to 22 by axis.", "VASP then ran DD-RSH-CAM on four of the defect's structures and on the perfect cell, with the atoms held. Those are the states that were stable in r²SCAN or might become so, and the hybrid hasn't tested any other charge. The valence-band top is the perfect cell's highest level, moved by r²SCAN's step from its k-point to the true top, and the gap of 1.6 eV is DD-RSH-CAM's by our DFT code. DD-RSH-CAM's share of exact exchange falls from 100% at short range to 13% at long range, which is the inverse of the crystal's electronic permittivity, and is half way between at 0.4 Å.", "The remaining notes are on the crystal's structure and ground state.", "The measured crystal that matches it was made under high pressure, and may be only metastable at normal pressure.", "A real form can lie above another if it is made at high pressure or temperature. DFT can also misrank two forms, as r²SCAN puts rutile above anatase, and hcp Co above bcc."], "caution": "Some of these results are doubtful; see the notes after them.", "values": {"host_band_gap_eV": 1.57, "stable_charges": [3, 1, -1], "transition_levels": [{"charges": "+3/+1", "above_valence_band_eV": 0.71, "below_conduction_band_eV": 0.86}, {"charges": "+1/-1", "above_valence_band_eV": 0.93, "below_conduction_band_eV": 0.64}]}, "structure": {"cell": {"a": 6.6, "c": 17.729}, "sites": [["In", "12c", 0, 0, 0.1456], ["S", "18e", 0.2996, 0, 0.25]], "relaxed_in": "r²SCAN", "starting_structure": "a measured one from the Crystallography Open Database"}, "ground_state": {"method": "r²SCAN", "program": "our DFT code", "energy_above_hull_meV_per_atom": 21, "magnetic_order": "none"}, "notes_on_the_results": {"notes": ["As the Fermi level rises through the gap, the defect's charge goes from +3 to +1, then −1. (+3/+1) lies 0.71 eV above the valence-band top and 0.86 eV below the conduction-band bottom. It takes more than one electron at once (negative U), and there the charge +2 lies at most 0.71 eV higher (as +1 with a free hole). (+1/−1) lies 0.93 eV above the valence-band top and 0.64 eV below the conduction-band bottom. It takes more than one electron at once (negative U), and there the charge 0 lies 0.59 eV higher.", "Counting from the valence-band top, the study from r²SCAN's energies, in HSE06's gap of 1.4 eV, has (+3/+1) at 0.48 eV; (+1/−1) at 0.70 eV. That puts (+3/+1) 0.91 eV and (+1/−1) 0.69 eV below HSE06's conduction-band bottom. Not all of that study's levels are settled.", "At a charge of −1, it has 6 S at 2.55 to 2.67 Å, where In had 6 S at 2.57 to 2.71 Å. At a charge of +1, it has 6 S at 2.52 to 2.92 Å, where In had 6 S at 2.57 to 2.71 Å, and one S atom has moved 1.2 Å off its site. At a charge of +3, it has 5 S at 2.39 to 2.66 Å, where In had 6 S at 2.57 to 2.71 Å (of which 1 S is now 2.98 Å away), and lies 0.4 Å off the site, and one S atom has moved 2.0 Å off its site.", "This Mg has no valence electron left to give once the defect's charge is −1, so at +1 and +3 the further holes are on the host's atoms, some of which may have formed a new bond. Only the nearest neighbours are listed, so longer bonds may be left out.", "The remaining notes are on the crystal's structure and ground state.", "The crystal lies 21 meV per atom above another structure of this formula, a measured one (COD 4000813) in space group I4_1/amd.", "At its size, the gap in r²SCAN is typically 20 to 40% too narrow, by our tests, and can be under half the real one."]}, "run_times": {"this_property": ["Our DFT code, r²SCAN DFPT permittivity and Born charges with their ground state (10 atoms, 100 k-points, 8×8×8 k-mesh for the density and further k-points of its own for the field's response): 31 s on 16 vCPUs (AMD EPYC).", "Our DFT code, RPA@r²SCAN dielectric matrix at one q-point with its ground state (10 atoms, 4 k-points, 930 empty bands, 150 eV screening cutoff): 15 s on 16 vCPUs (AMD EPYC).", "Our DFT code, DD-RSH-CAM single point (10 atoms, 4×4×4 k-mesh): 32 s on 16 vCPUs (AMD EPYC).", "Our DFT code, DD-RSH-CAM's screened stand-in single point with band energies (10 atoms, 4×4×4 k-mesh, bands at 2 k-points): 51 s on 16 vCPUs (AMD EPYC).", "Our DFT code, r²SCAN single point (10 atoms, 50 k-points): 3 s on 4 vCPUs (AMD EPYC 9R45).", "Our DFT code, HSE06 single point with band energies (10 atoms, 4×4×4 k-mesh, bands at 2 k-points): 26 s on 16 vCPUs (AMD EPYC).", "Our DFT code, r²SCAN single point with band energies (10 atoms, 108 k-points, bands at 4 k-points): 4 s on 4 vCPUs (AMD EPYC 9R45).", "Our DFT code, r²SCAN DFPT Γ-point phonons, permittivity and Born charges with their ground state (10 atoms, 100 k-points, 8×8×8 k-mesh for the density and further k-points of its own for the field's response): 2.5 min on 4 vCPUs (Intel Xeon 6975P-C).", "pydefect, finite-size charge corrections, 26 runs: 2 to 3 s each on 4 vCPUs, summing to 59 s.", "Its runs, timed or not, include those on the perfect crystal, and the semilocal search for the defect's structures."]}}